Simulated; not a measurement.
{"material": "amorphous SiO₂/largely crystalline HfO₂ with an oxide layer of 50% Ba and 50% Tl, at 10.9×10¹⁴ cations/cm²", "family": "thinner and thicker dipole layers between amorphous silica and largely crystalline hafnia", "design": {"dopant": "Tl", "codopant": "Ba", "share": 50, "cations": 12}, "added_cations_1e14_per_cm2": {"Ba": 5.44, "Tl": 5.44}, "method": "Learned potentials made this structure. NEP89 quenched the two films, and PET-MAD relaxed them, and then, with every mass set to 25 u, melted the middle of the stack at 5000 K, held it at 3200 K for 4.5 ps, cooled it to 1400 K in 9 ps and then to 100 K, and relaxed it. r²SCAN at 500 eV (PAW, Γ point, dipole correction) then relaxed it for up to 12 steps, towards 0.12 eV/Å. Atoms tagged 0 stayed where the potentials put them, and those tagged 2 moved as one body. The undoped stacks' and crystalline oxides' values were calculated beforehand in the DFT code, with the same PAW files. A threshold shift is the vacuum step of a blank, which is the same stack with a layer of HfO₂, less this stack's. The blank's layer has as many cations as this one. What HSE06 adds to the blank is taken from a blank with eight. No cell was tested for whether bonds still join the silica to the hafnia.", "check_against_measurements": "At this dose the method failed its check. With La, Al and Y, mean shifts from the blank were 0.37 V off, where predicting no shift gives 0.29, though the three came out in the measured order. From the stack with no layer, which wasn't the check's zero, they were 0.20 V off. The measured values were interpolated or scaled from other doses, and the other elements and quantities are unchecked at this one. No measured shift was compared for Ba. No measured shift was compared for Tl.", "limits": "There is no silicon channel, gate metal or fixed charge, and the layer was put at the interface by hand. The potentials have no explicit long-range electrostatics. PET-MAD's energies favour large dipoles more than r²SCAN's do, so it probably exaggerates differences between layers. The slab's free faces can set its gap. The melt's height is fixed by an assumed volume for each oxide, which the added thickness mostly repeats.", "note": "This is one small glass. Its step scatters from glass to glass by 0.6 to 1.2 V, depending on the layer, so only the mean of many is a prediction. A state's shares are as the DFT code divides it among the atoms, and another division would give other shares.", "zero_of_the_shifts": "The blank only adds HfO₂ to HfO₂, which should shift nothing, yet its vacuum step lies 0.41 ± 0.05 V from that of the stack with no layer, for an unknown cause. So the zero of these shifts is unsure by about that much, and those from the blank were mostly more negative than the measured ones.", "threshold_shift_of_all_cells_V": {"mean": -1.543, "standard_error": 0.081, "cells": 124, "mean_from_the_stack_with_no_layer": -1.138}, "r2SCAN": {"vacuum_step_hafnia_less_silica_eV": -0.415, "slab_gap_eV": 3.206, "highest_filled_state_shares": {"O": 0.6, "Si": 0.02, "Hf": 0.02, "Ba": 0.01, "Tl": 0.36}, "lowest_empty_state_shares": {"O": 0.3, "Si": 0.01, "Hf": 0.01, "Ba": 0.04, "Tl": 0.63}, "threshold_shift_V": -1.379, "largest_force_left_eV_per_angstrom": 0.104, "dopants": {"Ba": {"effective_coordination_number": 5.34, "oxygen_bond_angstrom": 2.712, "share_of_its_oxygens_on_Si": 0.48, "share_of_its_oxygens_on_Hf": 0.61}, "Tl": {"effective_coordination_number": 2.33, "oxygen_bond_angstrom": 2.498, "share_of_its_oxygens_on_Si": 0.58, "share_of_its_oxygens_on_Hf": 0.5}}, "Si_O_Si_bridges": 42, "oxygens_on_one_Si": 12, "O_O_bonds": 0}, "structure_from_the_learned_potentials": {"cell_angstrom": [10.5, 10.5, 31.0], "elements": "O O O O O O O O O O Si O O Si O Si O Si Si Si O O Si O Si Si O O O O O O O O O Si Si Si Si O O O O Si Si Si Si O O O O O O Si O Si Si Si O Si Si O O O Si O O O O O O O O O Hf O O Hf O O O O Hf Hf O Hf Hf O O O O O O O Hf Hf Hf O O O Hf O O O O Hf O O O O O Hf Hf O O O O Hf O O O Hf Hf O O Hf Hf O O O Hf O Hf O O Hf Hf O Hf O Hf O O O Ba O O Ba Ba O O O O Ba Ba O O Tl Tl Tl O Tl Ba Tl Tl", "tags": "111111010110011001101100110001111110100000001100101011010100010101000000212212122222111121121111122112211112221212222211212122112222211111212211111111111111111111111", "positions_angstrom": [[1.86, 4.941, 10.912], [3.384, 7.721, 16.532], [8.645, 10.051, 10.325], [0.775, 10.451, 10.659], [10.046, 4.071, 10.481], [10.085, 6.022, 18.46], [4.453, 9.65, 6.776], [7.631, 0.848, 12.554], [8.537, 1.467, 6.327], [8.832, 6.48, 11.133], [3.414, 5.06, 11.364], [7.376, 3.233, 5.014], [0.946, 4.693, 7.016], [2.776, 2.666, 12.781], [6.008, 0.034, 10.592], [6.876, 3.673, 8.938], [5.668, 2.308, 6.539], [1.93, 7.818, 15.847], [1.103, 3.552, 10.428], [7.638, 4.477, 6.055], [7.535, 4.632, 10.037], [6.942, 2.133, 9.439], [7.037, 1.801, 5.799], [3.736, 7.984, 8.835], [9.937, 7.307, 17.497], [10.111, 10.205, 9.632], [4.227, 7.091, 6.428], [0.634, 2.072, 6.608], [2.06, 8.692, 6.909], [7.446, 8.708, 12.029], [3.775, 6.226, 12.444], [4.101, 5.535, 9.999], [4.626, 8.562, 13.229], [1.593, 2.515, 11.576], [8.663, 7.12, 13.7], [10.15, 5.696, 7.04], [7.874, 7.188, 12.282], [1.544, 3.213, 7.345], [5.978, 0.838, 9.186], [6.539, 0.26, 5.422], [0.088, 8.867, 8.742], [5.784, 6.479, 8.405], [7.687, 3.846, 7.553], [4.573, 2.698, 7.665], [5.04, 7.325, 12.373], [4.732, 6.915, 9.518], [0.469, 8.68, 7.16], [9.09, 5.178, 5.915], [5.174, 7.765, 10.795], [5.279, 3.87, 8.58], [1.73, 9.098, 14.866], [10.352, 9.984, 6.384], [3.935, 3.644, 11.958], [7.491, 10.241, 11.44], [9.738, 0.863, 8.514], [7.954, 6.704, 15.157], [5.798, 6.813, 6.797], [9.044, 5.285, 10.026], [4.536, 1.378, 8.621], [9.944, 0.983, 6.914], [3.575, 8.362, 7.246], [6.427, 6.429, 12.545], [6.461, 5.6, 5.968], [9.089, 8.419, 18.256], [6.073, 9.755, 6.639], [3.504, 1.277, 13.037], [9.519, 5.755, 8.533], [6.605, 8.215, 6.487], [3.15, 3.108, 7.004], [6.627, 10.364, 8.055], [1.504, 2.949, 8.933], [10.481, 7.232, 6.643], [4.604, 1.285, 24.168], [7.575, 10.107, 19.956], [1.101, 8.006, 25.558], [1.099, 9.26, 23.975], [2.788, 0.053, 22.379], [6.35, 5.422, 24.458], [0.65, 7.386, 21.013], [1.104, 6.535, 24.17], [6.35, 4.047, 25.928], [8.098, 9.262, 23.975], [9.851, 5.423, 24.458], [4.603, 2.754, 25.56], [6.023, 2.854, 21.687], [1.336, 3.778, 21.782], [7.089, 1.426, 17.034], [1.018, 4.754, 20.135], [8.101, 6.538, 24.168], [3.168, 8.153, 21.416], [6.176, 2.243, 18.703], [1.104, 4.009, 23.978], [6.428, 0.075, 22.338], [6.065, 8.134, 21.633], [9.899, 6.002, 20.484], [1.266, 9.068, 21.805], [2.558, 1.159, 20.351], [2.853, 1.607, 25.985], [2.851, 4.048, 25.936], [3.242, 2.959, 21.139], [7.914, 3.753, 21.835], [9.846, 1.608, 25.985], [2.853, 6.858, 25.986], [6.496, 7.262, 18.692], [7.975, 4.984, 20.212], [6.564, 6.557, 20.546], [8.448, 7.397, 21.105], [6.35, 9.298, 25.933], [8.102, 1.29, 24.159], [4.601, 6.537, 24.166], [4.543, 0.344, 20.392], [9.849, 0.172, 24.459], [4.563, 4.308, 21.795], [6.35, 6.856, 25.985], [9.851, 6.858, 25.984], [4.607, 9.261, 23.973], [4.598, 4.01, 23.977], [2.851, 0.172, 24.458], [5.846, 10.255, 17.382], [8.663, 2.676, 17.392], [1.1, 1.285, 24.175], [4.539, 9.445, 21.877], [4.603, 8.006, 25.558], [9.846, 9.955, 22.162], [2.851, 9.299, 25.927], [8.101, 2.756, 25.554], [6.439, 1.284, 20.433], [6.415, 5.295, 22.349], [8.101, 4.014, 23.972], [6.356, 1.605, 25.982], [8.1, 8.007, 25.559], [9.85, 4.05, 25.929], [6.353, 0.17, 24.457], [8.309, 2.118, 20.859], [0.865, 1.99, 21.14], [7.185, 8.838, 17.56], [7.992, 9.24, 21.757], [2.823, 5.173, 22.397], [1.101, 2.758, 25.562], [4.866, 5.447, 20.179], [2.852, 5.42, 24.462], [9.846, 9.299, 25.93], [9.836, 4.773, 22.208], [2.249, 1.695, 18.504], [2.744, 6.93, 19.23], [9.253, 6.656, 16.165], [7.024, 7.887, 15.786], [4.279, 10.089, 15.211], [3.15, 10.175, 11.1], [0.889, 7.918, 17.14], [6.113, 2.11, 15.524], [1.474, 9.954, 20.07], [7.29, 5.261, 15.093], [7.055, 4.7, 17.631], [9.893, 0.652, 19.1], [2.258, 3.505, 14.03], [1.607, 6.452, 14.976], [9.704, 0.073, 14.625], [3.894, 5.49, 15.179], [3.834, 3.049, 17.679], [8.374, 10.408, 16.726], [0.377, 3.718, 17.475], [6.592, 3.106, 13.355], [0.15, 4.541, 14.228], [1.109, 7.758, 12.922]]}, "structure_after_r2SCAN": {"cell_angstrom": [10.5, 10.5, 31.0], "elements": "O O O O O O O O O O Si O O Si O Si O Si Si Si O O Si O Si Si O O O O O O O O O Si Si Si Si O O O O Si Si Si Si O O O O O O Si O Si Si Si O Si Si O O O Si O O O O O O O O O Hf O O Hf O O O O Hf Hf O Hf Hf O O O O O O O Hf Hf Hf O O O Hf O O O O Hf O O O O O Hf Hf O O O O Hf O O O Hf Hf O O Hf Hf O O O Hf O Hf O O Hf Hf O Hf O Hf O O O Ba O O Ba Ba O O O O Ba Ba O O Tl Tl Tl O Tl Ba Tl Tl", "tags": "111111010110011001101100110001111110100000001100101011010100010101000000212212122222111121121111122112211112221212222211212122112222211111212211111111111111111111111", "positions_angstrom": [[1.8, 4.906, 10.91], [3.332, 7.129, 16.596], [8.628, 9.949, 10.272], [0.763, 10.459, 10.649], [10.002, 4.02, 10.439], [9.556, 5.023, 18.259], [4.453, 9.65, 6.776], [7.68, 0.694, 12.542], [8.537, 1.467, 6.327], [8.811, 6.443, 11.119], [3.368, 5.0, 11.309], [7.376, 3.233, 5.014], [0.946, 4.693, 7.016], [2.805, 2.527, 12.646], [6.021, -0.008, 10.572], [6.876, 3.673, 8.938], [5.668, 2.308, 6.539], [1.839, 7.13, 15.996], [1.058, 3.515, 10.419], [7.638, 4.477, 6.055], [7.512, 4.649, 10.017], [6.943, 2.131, 9.437], [7.037, 1.801, 5.799], [3.736, 7.984, 8.835], [9.823, 6.373, 17.398], [10.102, 10.193, 9.63], [4.227, 7.091, 6.428], [0.634, 2.072, 6.608], [2.06, 8.692, 6.909], [7.437, 8.606, 12.023], [3.723, 6.111, 12.435], [4.014, 5.529, 9.942], [4.491, 8.441, 13.308], [1.526, 2.464, 11.554], [8.583, 6.872, 13.682], [10.15, 5.696, 7.04], [7.81, 7.071, 12.274], [1.544, 3.213, 7.345], [5.978, 0.838, 9.186], [6.539, 0.26, 5.422], [0.088, 8.867, 8.742], [5.784, 6.479, 8.405], [7.687, 3.846, 7.553], [4.573, 2.698, 7.665], [4.953, 7.237, 12.419], [4.712, 6.893, 9.522], [0.469, 8.68, 7.16], [9.09, 5.178, 5.915], [5.092, 7.718, 10.839], [5.279, 3.87, 8.58], [1.391, 8.55, 15.351], [10.352, 9.984, 6.384], [3.894, 3.554, 11.804], [7.495, 10.127, 11.406], [9.738, 0.863, 8.514], [7.973, 6.079, 15.02], [5.798, 6.813, 6.797], [9.03, 5.262, 10.015], [4.536, 1.378, 8.621], [9.944, 0.983, 6.914], [3.575, 8.362, 7.246], [6.347, 6.36, 12.54], [6.461, 5.6, 5.968], [9.068, 7.591, 18.076], [6.073, 9.755, 6.639], [3.592, 1.158, 12.806], [9.519, 5.755, 8.533], [6.605, 8.215, 6.487], [3.15, 3.108, 7.004], [6.627, 10.364, 8.055], [1.504, 2.949, 8.933], [10.481, 7.232, 6.643], [4.484, 0.254, 24.002], [7.44, 9.092, 19.759], [0.982, 6.975, 25.391], [0.979, 8.229, 23.808], [2.676, -0.922, 22.2], [6.23, 4.391, 24.291], [0.497, 6.469, 20.705], [0.984, 5.504, 24.004], [6.23, 3.016, 25.761], [7.978, 8.231, 23.808], [9.731, 4.392, 24.291], [4.483, 1.724, 25.393], [5.912, 1.828, 21.58], [1.221, 2.812, 21.551], [6.9, 0.667, 16.978], [0.886, 3.83, 19.904], [7.981, 5.507, 24.001], [3.02, 7.154, 21.337], [6.04, 1.413, 18.664], [0.984, 2.978, 23.811], [6.314, -0.923, 22.17], [5.95, 7.134, 21.53], [9.754, 5.023, 20.307], [1.143, 8.103, 21.604], [2.532, 0.173, 20.094], [2.733, 0.576, 25.819], [2.731, 3.017, 25.77], [3.157, 2.004, 20.851], [7.797, 2.742, 21.677], [9.726, 0.578, 25.818], [2.733, 5.828, 25.819], [6.397, 6.385, 18.647], [7.835, 3.98, 20.08], [6.458, 5.559, 20.447], [8.336, 6.404, 20.998], [6.231, 8.268, 25.767], [7.982, 0.259, 23.993], [4.481, 5.506, 24.0], [4.457, -0.691, 20.229], [9.729, -0.859, 24.292], [4.456, 3.287, 21.645], [6.23, 5.825, 25.818], [9.731, 5.827, 25.817], [4.487, 8.23, 23.806], [4.478, 2.979, 23.81], [2.731, -0.858, 24.291], [5.715, 9.46, 17.349], [8.492, 1.921, 17.209], [0.98, 0.254, 24.008], [4.417, 8.441, 21.738], [4.483, 6.975, 25.391], [9.722, 8.98, 21.993], [2.732, 8.268, 25.76], [7.981, 1.725, 25.387], [6.307, 0.301, 20.301], [6.3, 4.278, 22.205], [7.981, 2.983, 23.805], [6.236, 0.574, 25.816], [7.98, 6.976, 25.392], [9.73, 3.019, 25.763], [6.234, -0.861, 24.291], [8.194, 1.093, 20.719], [0.802, 1.047, 20.835], [7.076, 8.059, 17.641], [7.876, 8.246, 21.608], [2.706, 4.15, 22.218], [0.981, 1.727, 25.396], [4.778, 4.452, 20.05], [2.732, 4.389, 24.296], [9.726, 8.269, 25.764], [9.74, 3.771, 22.013], [2.47, 0.653, 18.208], [2.732, 5.933, 19.165], [9.363, 5.964, 15.895], [6.993, 7.016, 15.9], [3.858, 9.694, 15.572], [3.123, 9.95, 11.089], [0.914, 6.663, 17.304], [5.812, 1.464, 15.604], [1.382, 9.011, 19.879], [7.4, 4.615, 14.768], [6.979, 4.009, 17.372], [9.786, -0.258, 18.98], [2.381, 3.249, 13.992], [1.694, 5.984, 14.827], [9.462, -0.625, 14.681], [3.972, 5.07, 15.145], [3.743, 2.472, 17.778], [8.214, 9.643, 16.728], [0.14, 2.873, 17.213], [6.256, 2.566, 13.383], [0.188, 4.153, 14.006], [1.086, 7.565, 13.081]]}, "run_times": ["melt and quench of 2 cells with the learned potential PET-MAD, 64 runs (165 atoms): 3,746 to 5,618 s each on 4 vCPUs (AMD EPYC).", "r²SCAN relaxation, 124 runs (165 atoms): 135 to 843 s each on 16 vCPUs (AMD EPYC, Intel Xeon).", "HSE06 single point, 4 runs (165 atoms): 507 to 550 s each on 16 vCPUs (AMD EPYC)."]}